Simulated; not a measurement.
{"formula": "Ba2PtAuAs2", "space_group": "P-6m2", "property": "plasma frequency and Fermi velocity", "method": {"name": "r²SCAN+rVV10", "program": "The DFT code and BoltzTraP2 26.3.1", "known_error": "In our tests on 28 metals, its plasma frequencies missed the measured ones by 13% in the median and were mostly too high, most of all in the magnets Fe and FeSn, at 1.7 and 2.6 times the measured."}, "notes": ["BoltzTraP2 interpolated the bands from 288 irreducible k-points. The sums over the Fermi surface are at 300 K, without spin–orbit coupling. The plasma frequency is Drude's, unscreened. All electrons are taken to have one mean free path λ, which isn't calculated. Correlations that make electrons heavier are left out."], "structure": {"cell": {"a": 4.41, "c": 9.38}, "sites": [["Ba", "2g", 0, 0, 0.2422], ["Pt", "1c", "1/3", "2/3", 0], ["Au", "1f", "2/3", "1/3", 0.5], ["As", "1d", "1/3", "2/3", 0.5], ["As", "1e", "2/3", "1/3", 0]], "relaxed_in": "r²SCAN+rVV10", "starting_structure": "a calculated one from the Open Quantum Materials Database"}, "values": {"plasma_frequency_eV": 3.38, "rms_fermi_velocity_1e5_m_per_s": 7.18, "resistivity_times_mean_free_path_1e-16_ohm_m2": 33.1, "lowest_plasma_frequency_eV": 0.23, "highest_plasma_frequency_eV": 4.14, "resistivity_times_mean_free_path_along_best_axis_1e-16_ohm_m2": 22.1, "resistivity_times_mean_free_path_along_worst_axis_1e-16_ohm_m2": null}, "ground_state": {"method": "r²SCAN+rVV10", "program": "dft", "energy_above_hull_meV_per_atom": 12, "magnetic_order": "none"}, "notes_on_the_results": {"notes": ["The plasma frequency is 4.14 eV in the ab plane and 0.23 along c, with a root mean square of 3.38. On their own k-mesh, these sums have 0.22 states per eV and atom at the Fermi level.", "The resistivity times λ is 22.1 × 10⁻¹⁶ Ω m² in the ab plane and 2300 along c, with a harmonic mean of 33.1. A product of over 999 isn't given as a value, since it is only rough, and the k-mesh's noise can make it far too low."]}, "run_times": {"this_property": ["r²SCAN+rVV10 single point with band energies, 2 runs (6 atoms, 405 k-points): 21 s (bands at 48 k-points) and 28 s (bands at 108 k-points) on 4 vCPUs (AMD EPYC).", "r²SCAN+rVV10 single point with band energies, 3 runs (6 atoms, 405 k-points): from 11 s to 15 s (both of those: bands at 320 k-points) on 16 vCPUs (AMD EPYC), summing to 38 s.", "BoltzTraP2, band interpolation and Boltzmann transport, 3 runs (6 atoms, 4 bands): from 5 s (48 irreducible k-points) to 6 s (288 irreducible k-points) on 4 vCPUs (Intel Xeon), summing to 16 s.", "Together these used 14 vCPU-minutes."]}}